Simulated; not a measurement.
{"formula": "Y2(SeO3)3", "space_group": "P-1", "property": "large polarons", "method": {"name": "r²SCAN, by Fröhlich's model and Feynman's solution of it, from the band masses, the Born charges and the vibrations at Γ", "program": "dft", "known_error": "In our tests on six simple semiconductors and halides, the electrons' coupling lay within 20% of the value that follows from measurements in five (listed by Devreese, arXiv:cond-mat/0004497) and was half of it in CuCl (whose measured phonon we took from memory), and holes, edges of d or f bands and compounds of Pb, Bi or Po weren't tested."}, "notes": ["Spin–orbit coupling is left out. Where an edge is made of the levels of Se, other than s levels, it can change that carrier's mass severalfold, and the other values change with the mass.", "Masses are in electron masses, at the polar phonons' energy from each band edge, and α is the Fröhlich coupling. The model leaves out short-range forces, which can trap a carrier whatever its α.", "Here k is in the reciprocal vectors of the cell that is given.", "The remaining notes are on the crystal's structure and ground state.", "The gap in r²SCAN is typically 20 to 30% too narrow, by our tests."], "caution": "The crystal's structure or ground state is in some doubt; see the notes after the results.", "values": {"electron_frohlich_coupling": null, "electron_polaron_binding_meV": null, "electron_polaron_mass_m_e": null, "hole_frohlich_coupling": 5.97, "hole_polaron_binding_meV": null, "hole_polaron_mass_m_e": null, "mean_longitudinal_polar_phonon_meV": 57}, "structure": {"cell": {"a": 7.026, "b": 8.078, "c": 8.993, "alpha": 71.35, "beta": 70, "gamma": 66.05}, "sites": [["Y", "2i", 0.1656, 0.2721, 0.4102], ["Y", "2i", 0.2408, 0.7372, 0.798], ["Se", "2i", 0.0739, 0.2245, 0.8014], ["Se", "2i", 0.3529, 0.2501, 0.0345], ["Se", "2i", 0.3876, 0.7605, 0.4129], ["O", "2i", 0.0167, 0.5945, 0.3495], ["O", "2i", 0.0941, 0.2874, 0.15], ["O", "2i", 0.1395, 0.0585, 0.6946], ["O", "2i", 0.1474, 0.7931, 0.0534], ["O", "2i", 0.1575, 0.7496, 0.5605], ["O", "2i", 0.33, 0.4354, 0.8826], ["O", "2i", 0.3433, 0.9867, 0.3459], ["O", "2i", 0.4335, 0.3058, 0.1662], ["O", "2i", 0.4664, 0.2926, 0.448]], "relaxed_in": "r²SCAN", "starting_structure": "a guess, made by putting other elements into another crystal's structure, and relaxing or resizing it with learned potentials"}, "ground_state": {"method": "r²SCAN", "program": "dft", "energy_above_hull_meV_per_atom": 0, "magnetic_order": "none"}, "notes_on_the_results": {"notes": ["ε∞ is 3.31 and ε₀ is 8.52, and 1/ε∞ − 1/ε₀, as a mean over directions, is 0.184. The longitudinal polar modes that screen most lie between 28 and 111 meV. One mean stands for them only roughly.", "Electrons, at the zone-boundary point k = (0, 0, 0.5): the conductivity mass is 2.1, and α uses ⟨√m⟩² = 1.9. Summed over the polar modes, α is 4.04, and with a mean phonon of 57 meV the length √(ħ/2mω) is 6.0 Å. The polaron is bound by 242 meV, and its mass is 5.7. None of these numbers for the electrons counts as a value, since in r²SCAN another valley at a point near k = (0.3, 0.24, 0.11), or a flat stretch of the band, lies within 0.05 eV of their edge, and the model leaves that out.", "Holes, at a point near k = (0.14, 0.1, −0.28): the conductivity mass is 3.9, and α uses ⟨√m⟩² = 4.1. Summed over the polar modes, α is 5.97, and with a mean phonon of 57 meV the length √(ħ/2mω) is 4.1 Å. The polaron is bound by 378 meV, and its mass is 38. With the band's anisotropy, the coupling adds to the polaron's mass, to first order, as α = 7.50 would in a round band. By direction and band, the masses run from about 1.8 to 15 or more, so one mass stands for them only roughly. The polaron's binding and mass count as no value, since so strongly coupled a carrier may well trap itself and hop, which a large polaron's model doesn't describe.", "Each band within 0.12 eV of an edge is calculated out to 0.4 Å⁻¹ from it, and interpolated smoothly between the calculated directions. The conductivity mass is from the carriers' mean squared speed in those bands, by Boltzmann's weights. Their kT is set to two fifths of the phonons' energy, so that a parabolic band's current would be carried at that energy.", "For the coupling and the range of masses, a band is taken as a parabola in each direction, which understates α and the polaron's mass where it flattens further out. Where it doesn't reach the phonons' energy, the parabola is fitted where it comes nearest to that, and is rough. In the coupling, a split-off band counts by its Boltzmann factor at 300 K, or is left out if it's over 0.04 eV away and flat in some direction. A polaron's mass is the conductivity mass times the factor that Feynman's whole solution gives for the ellipsoid that best fits its band.", "The remaining notes are on the crystal's structure and ground state.", "Learned potentials relaxed some other structures of this formula and put them higher, and DFT didn't calculate them, so one may still be lower."]}, "run_times": {"this_property": ["r²SCAN DFPT Γ-point phonons, permittivity and Born charges with their ground state (28 atoms, 24 k-points, further k-points of its own for the field's response): 2.2 min on 16 vCPUs (Intel Xeon).", "r²SCAN single point with band energies, 6 runs (28 atoms, 24 k-points): from 9 s (bands at 15 k-points) to 87 s (bands at 393 k-points) on 16 vCPUs (Intel Xeon), summing to 3.6 min.", "Together these used 93 vCPU-minutes."]}}